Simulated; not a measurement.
{"formula": "CaCuAuGa2", "space_group": "I-4m2", "property": "relaxed structure and formation energy", "method": {"name": "r²SCAN", "program": "our DFT code", "known_error": "On alloys and other crystals with few anions or none in our tests, it missed measured formation enthalpies by 0.05 eV per atom and volumes by 1.5% on average. Its competing phases and elements may have used any of our builds. Put on one zero, their energies agreed within 0.13 meV per atom in nine of ten, but about one magnetic run in fifty ended in another state."}, "notes": ["A learned potential took the relaxation's first steps, and DFT finished it. No distortion of lower symmetry was looked for, except any that an order of spins or orbitals brings, so the crystal may be unstable against one.", "The values with spin–orbit coupling rest on a further run, with no atom moved. All the others leave it out. In our tests on six compounds, our DFT code and VASP differed by 0.01 eV per atom on average in the coupling's effect on the formation energy.", "The hull is built from a list of measured and predicted phases of these elements, in the same method. Most of those were relaxed by a learned potential and then loosely by DFT, which in a few left the potential's cell as it was.", "In our tests the cohesive energies of 22 transition metals missed by 0.4 eV per atom on average, and a compound carries its elements' errors in proportion.", "The states at the Fermi level are averaged over about 0.1 eV.", "The formation energy is relative to fcc Ca, fcc Cu, fcc Au and α-Ga.", "Our list of phases has no other structure of this formula, so none was compared."], "values": {"formation_energy_eV_per_atom": -0.449, "energy_above_hull_meV_per_atom": 77, "cohesive_energy_eV_per_atom": 3.46, "band_gap_eV": 0.0, "states_at_fermi_level_per_eV_per_atom": 0.42, "unenhanced_sommerfeld_coefficient_mJ_per_K2_per_mol_of_atoms": 0.99, "density_g_per_cm3": 7.7, "volume_Å3_per_atom": 18.98, "magnetic_order": "none", "formation_energy_with_spin_orbit_eV_per_atom": -0.46, "band_gap_with_spin_orbit_eV": 0.0, "states_at_fermi_level_with_spin_orbit_per_eV_per_atom": 0.42, "dimensions_of_bonding": 3, "is_polar": false, "nearest_neighbours_Å": {"Ga–Ga": 2.51, "Au–Ga": 2.52, "Cu–Ga": 2.52, "Ca–Ga": 3.28}, "neighbours": {"Ca": "8 Ga at 3.28 Å, 4 Cu at 3.36 Å and 4 Au at 3.36 Å", "Cu": "4 Ga at 2.52 Å, 4 Au at 3.03 Å and 4 Ca at 3.36 Å [distorted cuboctahedron]", "Au": "4 Ga at 2.52 Å, 4 Cu at 3.03 Å and 4 Ca at 3.36 Å [distorted cuboctahedron]", "Ga": "1 Ga at 2.51 Å, 2 Cu at 2.52 Å, 2 Au at 2.52 Å and 4 Ca at 3.28 Å"}, "lowest_mixture_of_other_formulas": [{"formula": "CaAuGa", "space_group": "Imm2", "share_of_atoms": 0.433, "formation_energy_eV_per_atom": -0.776, "structure_is_by_analogy": true}, {"formula": "Cu9Ga4", "space_group": "P-43m", "share_of_atoms": 0.289, "formation_energy_eV_per_atom": -0.118, "structure_is_from": "the Materials Project"}, {"formula": "CaAuGa3", "space_group": "Cmcm", "share_of_atoms": 0.278, "formation_energy_eV_per_atom": -0.56, "structure_is_by_analogy": true}], "energy_above_that_mixture_meV_per_atom": 77}, "structure": {"cell": {"a": 4.284, "c": 10.34}, "sites": [["Ca", "2a", 0, 0, 0], ["Cu", "2c", 0, 0.5, 0.25], ["Au", "2d", 0, 0.5, 0.75], ["Ga", "4e", 0, 0, 0.3786]], "relaxed_in": "r²SCAN", "before_relaxation": {"source": "a calculated one from the Alexandria database", "space_group": "I-4m2", "cell": {"a": 4.364, "c": 10.358}, "sites": [["Ca", "2a", 0, 0, 0], ["Cu", "2c", 0, 0.5, 0.25], ["Au", "2d", 0, 0.5, 0.75], ["Ga", "4e", 0, 0, 0.378]]}}, "notes_on_the_results": {"notes": ["The CaAuGa in the mixture lies 7 meV per atom below a measured form, which is in space group Pnma (COD 1510615).", "No lower state came from starting with parallel spins."]}, "run_times": {"relaxation_and_ground_state": ["The learned potential PET-MAD, first guess at the structure, which DFT may not use (5 atoms): 11 s on 4 vCPUs (AMD EPYC).", "Our DFT code, r²SCAN single point, 5 runs (5 atoms): from 10 s (128 k-points, spin-polarised) to 20 s (972 k-points) on 4 vCPUs, summing to 66 s.", "Our DFT code, r²SCAN relaxation, 2 runs (5 atoms, 5 steps): 15 s (972 k-points) and 16 s (400 k-points) on 4 vCPUs (AMD EPYC).", "Our DFT code, r²SCAN single point with band energies (5 atoms, 512 k-points, bands at 199 k-points): 23 s on 4 vCPUs (AMD EPYC).", "Our DFT code, r²SCAN single point with density of states (5 atoms, 243 k-points, 1,944-point k-mesh for the density of states): 14 s on 4 vCPUs (AMD EPYC).", "Our DFT code, r²SCAN+SOC single point with density of states (5 atoms, 243 k-points, 1,944-point k-mesh for the density of states): 13 s on 16 vCPUs (AMD EPYC).", "Together these used 13 vCPU-minutes."]}}